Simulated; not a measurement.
{"formula": "BS", "space_group": "R-3m", "property": "point defect", "of": {"defect": "Cl on S's site"}, "method": {"name": "HSE06 supercell at one k-point, with the atoms held where r²SCAN+rVV10 left them after a search in PBEsol, and corrected for its size", "program": "VASP 6.6.1, with our DFT code for the band gap and the permittivities, and pydefect 0.10.1 for the correction", "known_error": "Twenty donors' levels were 0.13 eV from measured ones on average, but the eight deeper than 0.1 eV were 0.3 off and the worst 1.2."}, "notes": ["Charges from +1 to −1 were calculated, in a supercell of 64 atoms whose images lie 9.8 Å apart. There, at one mean-value k-point, away from Γ, VASP relaxed nine defect structures with PBEsol, and then, with r²SCAN+rVV10, the best at each charge that the defect held. A relaxation stops, often at its first step in the second functional, once it is predicted to gain under 4 meV more in the first or 8 meV in the second, and that gain is counted. One that runs out of steps may have up to 50 meV left. The size correction (after Kumagai and Oba) uses a static permittivity of 4.0 to 7.6 by axis.", "Only the nearest neighbours are listed, so longer bonds may be left out.", "The remaining notes are on the crystal's structure and ground state.", "The gap in r²SCAN+rVV10 is typically 20 to 30% too narrow, by our tests."], "caution": "Some of these results are doubtful; see the notes after them.", "structure": {"cell": {"a": 3.05, "c": 20.446}, "sites": [["B", "6c", 0, 0, 0.0415], ["S", "6c", 0, 0, 0.251]], "relaxed_in": "r²SCAN+rVV10", "starting_structure": "a calculated one from the Open Quantum Materials Database"}, "values": {"host_band_gap_eV": 2.96, "stable_charges": [1, 0], "transition_levels": [{"charges": "+1/0", "above_valence_band_eV": 1.65, "below_conduction_band_eV": 1.31}]}, "ground_state": {"method": "r²SCAN+rVV10", "program": "our DFT code", "energy_above_hull_meV_per_atom": 0, "magnetic_order": "none"}, "notes_on_the_results": {"notes": ["VASP then ran HSE06 on three of the defect's structures and on the perfect cell, with the atoms held. Those are the states that were stable in r²SCAN or might become so, and the hybrid hasn't tested any other charge. The valence-band top is the perfect cell's highest level, moved by r²SCAN's step from its k-point to the true top, and the gap of 3.0 eV is HSE06's by our DFT code.", "As the Fermi level rises through the gap, the defect's charge goes from +1 to 0. (+1/0) lies 1.65 eV above the valence-band top and 1.31 eV below the conduction-band bottom. No negative state was found to be stable in the gap (though the crossing (0/−1) lies only 0.04 eV inside the conduction band).", "Counting from the valence-band top, the study from r²SCAN+rVV10's energies, in the same gap, has (+1/0) at 1.56 eV; (0/−1) at 2.86 eV.", "At a charge of +1, it has 3 B at 2.08 Å, where S had 3 B at 1.95 Å. At a charge of 0, with one unpaired electron and 60% of the atoms' spin on one B, it has 2 B at 1.97 Å, where S had 3 B at 1.95 Å (of which 1 B is now 2.62 Å away), and lies 0.3 Å off the site.", "HSE06 often makes so wide a gap too narrow, by a few tenths of an eV or, in the widest, by over 2 eV, so levels may lie further from one edge or both than is given, and one just inside the true gap may be missed."]}, "run_times": {"this_property": ["Our DFT code, r²SCAN single point, 2 runs (4 atoms): 2 s (200 k-points) and 3 s (722 k-points) on 4 vCPUs (Intel Xeon 6975P-C).", "Our DFT code, r²SCAN single point with band energies, 3 runs (4 atoms): from 5 s (200 k-points, bands at 34 k-points) to 12 s (200 k-points, bands at 105 k-points) on 4 vCPUs, summing to 22 s.", "Our DFT code, HSE06 single point with band energies (4 atoms, 200 k-points, bands at 3 k-points): 14 s on 16 vCPUs (AMD EPYC).", "Our DFT code, r²SCAN DFPT Γ-point phonons, permittivity and Born charges with their ground state (4 atoms, 200 k-points, further k-points of its own for the field's response): 16 s on 4 vCPUs (AMD EPYC).", "pydefect, finite-size charge corrections, 10 runs: 2 to 3 s each on 4 vCPUs (AMD EPYC), summing to 25 s.", "Its runs, timed or not, include those on the perfect crystal, and the semilocal search for the defect's structures."]}}